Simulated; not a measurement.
{"formula": "Na2ThF6", "space_group": "P321", "property": "large polarons", "method": {"name": "r²SCAN, by Fröhlich's model and Feynman's solution of it, from the band masses, the Born charges and the vibrations at Γ", "program": "dft", "known_error": "In our tests on six simple semiconductors and halides, the electrons' coupling lay within 20% of the value that follows from measurements in five (listed by Devreese, arXiv:cond-mat/0004497) and was half of it in CuCl (whose measured phonon we took from memory), and holes, edges of d or f bands and compounds of Pb, Bi or Po weren't tested."}, "notes": ["Spin–orbit coupling is left out. Where an edge is made of the levels of Th, other than s levels, it can change that carrier's mass severalfold, and the other values change with the mass.", "Masses are in electron masses, at the polar phonons' energy from each band edge, and α is the Fröhlich coupling. The model leaves out short-range forces, which can trap a carrier whatever its α.", "Here k is in the reciprocal vectors of the cell that is given.", "The remaining notes are on the crystal's structure and ground state.", "The gap of a halide in r²SCAN is typically 25 to 35% too narrow, by our tests.", "With spin–orbit coupling a gap in r²SCAN is usually too narrow, so it needn't be nearer the real one than the gap without."], "structure": {"cell": {"a": 5.946, "c": 3.838}, "sites": [["Na", "2d", "1/3", "2/3", 0.4111], ["Th", "1a", 0, 0, 0], ["F", "3e", 0.618, 0, 0], ["F", "3f", 0.2536, 0, 0.5]], "relaxed_in": "r²SCAN", "starting_structure": "a calculated one from the Materials Project"}, "values": {"electron_frohlich_coupling": null, "electron_polaron_binding_meV": null, "electron_polaron_mass_m_e": null, "hole_frohlich_coupling": 11.4, "hole_polaron_binding_meV": null, "hole_polaron_mass_m_e": null, "mean_longitudinal_polar_phonon_meV": 43}, "ground_state": {"method": "r²SCAN", "program": "dft", "energy_above_hull_meV_per_atom": 0, "magnetic_order": "none"}, "notes_on_the_results": {"notes": ["ε∞ is 2.29 and ε₀ is 14.1, and 1/ε∞ − 1/ε₀, as a mean over directions, is 0.349. The longitudinal polar modes that screen most lie between 19 and 59 meV. One mean stands for them only roughly.", "Electrons, at A: the conductivity mass is 11, and α uses ⟨√m⟩² = 13. Summed over the polar modes, α is 22.63, and with a mean phonon of 44 meV the length √(ħ/2mω) is 2.6 Å. The polaron is bound by 2510 meV, and its mass is 200000. With the band's anisotropy, the coupling is taken to add to the polaron's mass as α = 31.47 would in a round band. By direction and band, the masses run from about 4.6 to 26 or more, so one mass stands for them only roughly. The polaron's binding and mass are unsure, since so strongly coupled a carrier may well trap itself and hop, which a large polaron's model doesn't describe. None of these numbers for the electrons counts as a value, since in r²SCAN another valley at K, or a flat stretch of the band, lies within 0.05 eV of their edge, and the model leaves that out.", "Holes, at a point near k = (0.5, 0, 0.38): the conductivity mass is 2.8, and α uses ⟨√m⟩² = 3.2. Summed over the polar modes, α is 11.36, and with a mean phonon of 43 meV the length √(ħ/2mω) is 5.3 Å. The polaron is bound by 718 meV, and its mass is 1000. With the band's anisotropy, the coupling is taken to add to the polaron's mass as α = 12.69 would in a round band. By direction and band, the masses run from about 1.9 to 10 or more, so one mass stands for them only roughly. The polaron's binding and mass count as no value, since so strongly coupled a carrier may well trap itself and hop, which a large polaron's model doesn't describe. Another valley at Γ, 0.09 eV further from the gap, is left out."]}, "run_times": {"this_property": ["r²SCAN DFPT Γ-point phonons, permittivity and Born charges with their ground state (9 atoms, 96 k-points, further k-points of its own for the field's response): 16 s on 16 vCPUs (AMD EPYC).", "r²SCAN single point with band energies, 6 runs (9 atoms, 96 k-points): from 7 s (bands at 8 k-points) to 20 s (bands at 204 k-points) on 4 vCPUs (AMD EPYC), summing to 65 s.", "Together these used 8.6 vCPU-minutes."]}}